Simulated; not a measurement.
{"formula": "RbThSe2F", "space_group": "P2_1/m", "property": "refractive index and optical absorption", "method": {"name": "r²SCAN+rVV10 by independent particles, moved to HSE06's gap, without excitons, local fields, phonons or spin–orbit coupling", "program": "dft", "known_error": "In our tests on 54 crystals with direct gaps over 1.2 eV, it missed the refractive index measured below the gap by 3% on average, while Abbe numbers were about a quarter too high, and absorption near the edge was often only half the measured."}, "notes": ["The onsets share the error of HSE06's gap. In our tests on 150 semiconductors to which it gave 1 to 4 eV, HSE06 missed the measured gap by 0.3 eV on average, and was up to about 1 eV too narrow in ionic ones.", "The remaining notes are on the crystal's structure and ground state.", "The gap in r²SCAN+rVV10 is typically 20 to 30% too narrow, by our tests."], "caution": "Some of these results are doubtful; see the notes after them.", "structure": {"cell": {"a": 7.89, "b": 4.332, "c": 9.403, "beta": 107.57}, "sites": [["Rb", "2e", 0.2068, 0.25, 0.3034], ["Th", "2e", 0.3086, 0.25, 0.8155], ["Se", "2e", 0.6803, 0.25, 0.3816], ["Se", "2e", 0.6977, 0.25, 0.9685], ["F", "2e", 0.0221, 0.25, 0.7573]], "relaxed_in": "r²SCAN+rVV10", "starting_structure": "a calculated one from the Alexandria database"}, "values": {"refractive_index_at_long_wavelengths": 2.11, "electronic_permittivity": 4.44, "refractive_index_at_589_nm": 2.22, "refractive_index_at_589_nm_by_polarisation": {"along a": 2.02, "perpendicular to the ab plane": 2.22, "along b": 2.4}, "birefringence_at_long_wavelengths": 0.301, "birefringence_at_589_nm": 0.376, "abbe_number": 13, "onset_of_direct_absorption_at_1_per_μm_eV": 3.6, "onset_above_band_gap_eV": 0.2, "onset_of_direct_absorption_at_10_per_μm_eV": 3.74, "direct_absorption_at_589_nm_per_μm": 0, "efficiency_of_an_ideal_solar_cell_0.5_μm_thick_by_direct_absorption_percent": 1.0}, "ground_state": {"method": "r²SCAN+rVV10", "program": "dft", "energy_above_hull_meV_per_atom": 38, "magnetic_order": "none"}, "notes_on_the_results": {"notes": ["Every transition is moved up by 0.42 eV, which makes the least direct gap 3.39 eV, as in HSE06. That is also its band gap.", "The transition across r²SCAN+rVV10's least direct gap, at Γ, is forbidden or nearly so: its Kane energy 2|p|²/m is under 0.01 eV. The first transition at that point whose mean Kane energy is 1 eV or more lies 0.25 eV higher.", "Some polarisation reaches 1 per μm at 3.57 eV, and at 3.73 eV all of them do, a spread of 0.17 eV. The first polarisation lies at 3° from c and the last nearly perpendicular to the bc plane, 89° apart.", "Up to 10 eV, the mean ε₂, smoothed by 0.1 eV, has peaks of 4.2 at 4.0 eV, 7.1 at 4.6 eV, 5.4 at 6.3 eV and 5.0 at 7.4 eV.", "Spin–orbit coupling, which is left out, narrows the least direct gap by 0.09 eV, and may move the onsets by as much."]}, "run_times": {"this_property": ["HSE06 single point with band energies (10 atoms, 36 k-points, bands at 5 k-points): 27 s on 16 vCPUs (AMD EPYC).", "r²SCAN+rVV10 single point with independent-particle optics (10 atoms, 60 k-points, 30-point k-mesh for the optics, 138 bands, k·p interpolation between the k-points): 1.8 min on 4 vCPUs (Intel Xeon).", "r²SCAN+rVV10 single point with independent-particle optics (10 atoms, 60 k-points, 1 k-point for the optics, 47 empty bands): 35 s on 4 vCPUs (AMD EPYC).", "Together these used 17 vCPU-minutes."]}}